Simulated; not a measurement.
{"formula": "BaCu2GeS4", "space_group": "P3_121", "property": "relaxed structure and ground state", "method": {"name": "RPBE", "program": "dft", "in_general": "The crystal is relaxed with density functional theory in a plane-wave PAW code, using RPBE, a GGA functional, with spin. DFT starts from a learned potential's guess (PET-MAD or PET-OMat) where that lies near the starting structure, and from the starting structure too where the guess goes far. A few collinear magnetic orders are tried wherever a moment survives, and the relaxation keeps the starting symmetry unless such an order lowers it. All this is at 0 K, for perfectly ordered crystals, without zero-point energy, spin–orbit coupling, a Hubbard U or long-range dispersion forces."}, "structure": {"cell": {"a": 6.366, "c": 15.761}, "sites": [["Ba", "3a", 0.4323, 0, "1/3"], ["Cu", "6c", 0.071, 0.427, 0.4226], ["Ge", "3b", 0.2881, 0, "5/6"], ["S", "6c", 0.0485, 0.5303, 0.0527], ["S", "6c", 0.0944, 0.7632, 0.4985]], "relaxed_in": "RPBE", "starting_structure": "a measured one from the Crystallography Open Database", "before_relaxation": {"space_group": "P3_1", "cell": {"a": 6.215, "c": 15.534}, "sites": [["Ba", "3a", 0, 0.4363, 0], ["Cu", "3a", 0.0746, 0.4109, 0.7561], ["Cu", "3a", 0.4083, 0.075, 0.9097], ["Ge", "3a", 0, 0.286, 0.4991], ["S", "3a", 0.0379, 0.5199, 0.3892], ["S", "3a", 0.0931, 0.7626, 0.8316], ["S", "3a", 0.3298, 0.2375, 0.5051], ["S", "3a", 0.5166, 0.037, 0.2816]]}}, "values": {"volume_Å3_per_atom": 23.05, "density_g_per_cm3": 4.19, "formation_energy_eV_per_atom": -0.771, "band_gap_eV": 0.86, "least_direct_gap_eV": 0.87, "magnetic_order": "none"}, "measured": ["Measured at an unlisted temperature, in space group P3_1: a = 6.215 Å and c = 15.534 Å (Zeitschrift für Naturforschung B 34, 386, 1979; COD 7221250). The relaxed volume is 6.5% larger. The relaxed crystal is more symmetric than the measured one: its cell's shape differs by strains of up to 0.6%, and its atoms are displaced by up to 0.13 Å."], "notes_on_the_results": {"notes": ["Relaxed BaCu₂GeS₄: space group P3_121, 24 atoms in the primitive cell, 23.05 Å³ per atom, 4.19 g/cm³", "The crystal began in space group P3_1 with 24 atoms in the primitive cell, and ended within 0.03 Å of this higher symmetry.", "Neighbours: Ba has 8 S at 3.23 to 3.30 Å. Cu has 4 S (1 at 2.37, 2 at 2.39 and 1 at 2.44 Å) [CuS₄, with angles of 97 to 130°]. Ge has 4 S (2 at 2.28 and 2 at 2.29 Å) [GeS₄ tetrahedron, angles 105 to 117°]. S1 has 1 Ge at 2.28 Å, 2 Cu at 2.37 and 2.44 Å and 2 Ba at 3.29 and 3.30 Å. S2 has 1 Ge at 2.29 Å, 2 Cu at 2.39 Å and 2 Ba at 3.23 and 3.25 Å. The shortest Ba–Cu distance is 3.49 Å and Cu–Ge 3.74 Å.", "DFT ends in this structure both from the starting structure and from a learned potential's guess.", "Formation energy: −0.771 eV per atom, from bcc Ba (space group Im-3m), fcc Cu (space group Fm-3m), Ge (space group Fd-3m) and orthorhombic S₈ (space group Fddd).", "Magnetism: no moments survive from a start with parallel spins.", "Band gap (RPBE): 0.86 eV, indirect, from a point near k = (0, 0, 0.17) to Γ. At their nearest, the two edges' k-points lie 0.07 Å⁻¹ apart. The least direct gap is 0.87 eV, at Γ. Here k is in the reciprocal axes of the conventional cell."], "on_the_method": {"caveats": ["It was published in P3₁, but has P3₁21 within 0.1 Å."]}}, "run_times": {"this_calculation": ["The learned potential PET-MAD, first guess at the structure, which DFT may not use (24 atoms): 11 s on 4 vCPUs (Intel Xeon).", "RPBE single point, 4 runs (24 atoms): from 39 s to 42 s (both of those: 72 k-points) on 4 vCPUs (AMD EPYC), summing to 2.8 min.", "RPBE relaxation, 4 runs (24 atoms): from 9 s (72 k-points, 2 steps) to 28 s (32 k-points, 7 steps) on 16 vCPUs, summing to 66 s.", "RPBE relaxation (24 atoms, 12 k-points, 4 steps): 15 s on 4 vCPUs (AMD EPYC).", "RPBE single point with band energies (24 atoms, 50 k-points, bands at 51 k-points): 36 s on 16 vCPUs (Intel Xeon).", "RPBE single point with band energies, 2 runs (24 atoms, 50 k-points): 31 s (bands at 7 k-points) and 46 s (bands at 10 k-points) on 4 vCPUs (AMD EPYC).", "Together these used 45 vCPU-minutes."]}}